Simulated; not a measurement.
{"formula": "HfNiSb", "space_group": "F-43m", "property": "Mössbauer parameters", "of": {"nucleus": "121Sb"}, "method": {"name": "r²SCAN", "program": "dft", "known_error": "In our tests its isomer shifts missed 16 measured ones by 0.5 mm/s on average, and its quadrupole couplings missed 83 measured ones of various elements, three of them Sb's, by 10% in the median."}, "notes": ["The parameters are for atoms at rest. Velocities are for the γ ray of 37.13 keV.", "The isomer shift is against InSb, from the density at the nucleus by a straight line that is fitted to the measured shifts of 16 sites. In our tests that line put InSb itself at +0.47 mm/s, and not at zero. How well it ranks similar crystals hasn't been tested.", "The values leave out spin–orbit coupling."], "values": {"sites": {"Sb": {"isomer_shift_mm_per_s": 3.01, "quadrupole_coupling_mm_per_s": 0}}}, "structure": {"cell": {"a": 6.074}, "sites": [["Hf", "4a", 0, 0, 0], ["Ni", "4c", 0.25, 0.25, 0.25], ["Sb", "4b", 0.5, 0.5, 0.5]], "relaxed_in": "r²SCAN", "starting_structure": "a calculated one from the Alexandria database"}, "ground_state": {"method": "r²SCAN", "program": "dft", "energy_above_hull_meV_per_atom": 74, "magnetic_order": "none"}, "notes_on_the_results": {"notes": ["By Löwdin's projections, Sb's valence shell holds 1.47 s and 3.78 p electrons. These counts move charge from anions to cations, so they compare only between sites with like neighbours, and to about 0.03 electron. In a few test crystals an s electron was worth about −19 mm/s of shift, and a p electron +1."]}, "run_times": {"this_property": ["r²SCAN single point with electric field gradients, 2 runs (3 atoms): 31 s (19×19×19 k-mesh) and 57 s (26×26×26 k-mesh) on 4 vCPUs (Intel Xeon).", "r²SCAN single point (3 atoms, 16×16×16 k-mesh): 35 s on 4 vCPUs (Intel Xeon).", "Together these used 8.2 vCPU-minutes."]}}